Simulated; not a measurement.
{"formula": "InV3O9", "space_group": "C2/c", "property": "shifts of the vibrations at Γ with pressure", "method": {"name": "harmonic modes at Γ, from force constants by perturbation theory in r²SCAN, in cells with 2% less and more volume, with the shape and atoms relaxed", "program": "The DFT code, with our own scripts for the modes and their slopes", "known_error": "In our tests on 14 insulators without moments, half of 62 measured slopes, all under 10 cm⁻¹ per GPa, were met within 0.4, and nine in ten within 1.1."}, "notes": ["A Grüneisen parameter is −d ln ν/d ln V, and a slope is that times the frequency over the bulk modulus, both at zero pressure and 0 K.", "Under 50 cm⁻¹ neither a Grüneisen parameter nor a slope counts as a value, since a small error in the forces can change them much.", "In our tests, two codes' Grüneisen parameters differed by up to 0.15 for lines above 170 cm⁻¹, and mostly by up to 0.4 for those from 90 to 150, and none under 90 was compared. For a line near 90 cm⁻¹ that pressure softens fast, they were −5.9 and −4.4.", "Polar modes are taken at their transverse frequencies.", "The cell's angles change too, so the axes' changes needn't add up to the volume's.", "Wavevectors q are in the reciprocal axes of the conventional cell.", "The remaining notes are on the crystal's structure and ground state.", "In our tests on thirteen oxides of pentavalent V, the gap in r²SCAN was from 13% narrower than the measured one to 30% wider, and more often wider."], "caution": "Some of these results are doubtful; see the notes after them.", "values": {"highest_mode_slope_cm-1_per_GPa": 3.6, "highest_mode_gruneisen_parameter": 0.11, "least_gruneisen_parameter_of_modes_from_50_cm-1": -2.5, "modes": [{"frequency_cm-1": 30, "symmetry": "Bu", "allowed_in": "infrared", "gruneisen_parameter": null, "slope_cm-1_per_GPa": null, "kinetic_energy_and_motion": "O 74%"}, {"frequency_cm-1": 61, "symmetry": "Bu", "allowed_in": "infrared", "gruneisen_parameter": -2.5, "slope_cm-1_per_GPa": -4.8, "kinetic_energy_and_motion": "O 70%, V 21%"}, {"frequency_cm-1": 63, "symmetry": "Bg", "allowed_in": "Raman", "gruneisen_parameter": 1.0, "slope_cm-1_per_GPa": 2.0, "kinetic_energy_and_motion": "O 60%, V 40%"}, {"frequency_cm-1": 65, "symmetry": "Au", "allowed_in": "infrared", "gruneisen_parameter": -2.1, "slope_cm-1_per_GPa": -4.3, "kinetic_energy_and_motion": "O 77%, In 19%"}, {"frequency_cm-1": 71, "symmetry": "Au", "allowed_in": "infrared", "gruneisen_parameter": 0.9, "slope_cm-1_per_GPa": 2.0, "kinetic_energy_and_motion": "O 71%, V 16%"}, {"frequency_cm-1": 82, "symmetry": "Au", "allowed_in": "infrared", "gruneisen_parameter": -0.1, "slope_cm-1_per_GPa": -0.3, "kinetic_energy_and_motion": "V 44%, O 44%"}, {"frequency_cm-1": 90, "symmetry": "Bu", "allowed_in": "infrared", "gruneisen_parameter": -1.4, "slope_cm-1_per_GPa": -4.1, "kinetic_energy_and_motion": "O 59%, V 30%"}, {"frequency_cm-1": 103, "symmetry": "Bg", "allowed_in": "Raman", "gruneisen_parameter": -1.1, "slope_cm-1_per_GPa": -3.5, "kinetic_energy_and_motion": "O 93%"}, {"frequency_cm-1": 108, "symmetry": "Bu", "allowed_in": "infrared", "gruneisen_parameter": 0.2, "slope_cm-1_per_GPa": 0.9, "kinetic_energy_and_motion": "O 61%, In 26%"}, {"frequency_cm-1": 111, "symmetry": "Au", "allowed_in": "infrared", "gruneisen_parameter": -0.4, "slope_cm-1_per_GPa": -1.6, "kinetic_energy_and_motion": "In 61%, O 26%"}, {"frequency_cm-1": 120, "symmetry": "Bu", "allowed_in": "infrared", "gruneisen_parameter": -0.7, "slope_cm-1_per_GPa": -2.5, "kinetic_energy_and_motion": "O 64%, In 25%"}, {"frequency_cm-1": 124, "symmetry": "Ag", "allowed_in": "Raman", "gruneisen_parameter": 0.7, "slope_cm-1_per_GPa": 2.7, "kinetic_energy_and_motion": "O 60%, V 40%"}, {"frequency_cm-1": 143, "symmetry": "Bg", "allowed_in": "Raman", "gruneisen_parameter": -0.2, "slope_cm-1_per_GPa": -1.1, "kinetic_energy_and_motion": "O 69%, V 31%"}, {"frequency_cm-1": 148, "symmetry": "Au", "allowed_in": "infrared", "gruneisen_parameter": -0.4, "slope_cm-1_per_GPa": -2.0, "kinetic_energy_and_motion": "In 54%, O 42%"}, {"frequency_cm-1": 149, "symmetry": "Ag", "allowed_in": "Raman", "gruneisen_parameter": -0.1, "slope_cm-1_per_GPa": -0.2, "kinetic_energy_and_motion": "O 86%"}, {"frequency_cm-1": 150, "symmetry": "Bu", "allowed_in": "infrared", "gruneisen_parameter": 0.1, "slope_cm-1_per_GPa": 0.4, "kinetic_energy_and_motion": "In 48%, O 47%"}, {"frequency_cm-1": 157, "symmetry": "Bg", "allowed_in": "Raman", "gruneisen_parameter": 0.8, "slope_cm-1_per_GPa": 4.2, "kinetic_energy_and_motion": "O 70%, V 30%"}, {"frequency_cm-1": 172, "symmetry": "Ag", "allowed_in": "Raman", "gruneisen_parameter": 0.23, "slope_cm-1_per_GPa": 1.3, "kinetic_energy_and_motion": "O 59%, V 41%"}, {"frequency_cm-1": 179, "symmetry": "Bg", "allowed_in": "Raman", "gruneisen_parameter": -0.2, "slope_cm-1_per_GPa": -1.2, "kinetic_energy_and_motion": "O 70%, V 30%"}, {"frequency_cm-1": 191, "symmetry": "Au", "allowed_in": "infrared", "gruneisen_parameter": 0.33, "slope_cm-1_per_GPa": 2.0, "kinetic_energy_and_motion": "O 55%, In 31%"}, {"frequency_cm-1": 193, "symmetry": "Bu", "allowed_in": "infrared", "gruneisen_parameter": 0.06, "slope_cm-1_per_GPa": 0.4, "kinetic_energy_and_motion": "O 51%, In 29%, V 20%"}, {"frequency_cm-1": 215, "symmetry": "Ag", "allowed_in": "Raman", "gruneisen_parameter": -0.24, "slope_cm-1_per_GPa": -1.6, "kinetic_energy_and_motion": "O 84%, V 16%"}, {"frequency_cm-1": 221, "symmetry": "Au", "allowed_in": "infrared", "gruneisen_parameter": 0.22, "slope_cm-1_per_GPa": 1.5, "kinetic_energy_and_motion": "O 51%, In 26%, V 23%"}, {"frequency_cm-1": 222, "symmetry": "Bu", "allowed_in": "infrared", "gruneisen_parameter": -0.06, "slope_cm-1_per_GPa": -0.5, "kinetic_energy_and_motion": "O 53%, In 26%, V 21%"}, {"frequency_cm-1": 229, "symmetry": "Bg", "allowed_in": "Raman", "gruneisen_parameter": -0.17, "slope_cm-1_per_GPa": -1.2, "kinetic_energy_and_motion": "O 95%"}, {"frequency_cm-1": 229, "symmetry": "Au", "allowed_in": "infrared", "gruneisen_parameter": 0.39, "slope_cm-1_per_GPa": 2.9, "kinetic_energy_and_motion": "O 72%, V 17%"}, {"frequency_cm-1": 240, "symmetry": "Ag", "allowed_in": "Raman", "gruneisen_parameter": 0.02, "slope_cm-1_per_GPa": 0.1, "kinetic_energy_and_motion": "O 89%"}, {"frequency_cm-1": 243, "symmetry": "Bu", "allowed_in": "infrared", "gruneisen_parameter": 0.49, "slope_cm-1_per_GPa": 3.8, "kinetic_energy_and_motion": "O 68%, In 19%"}, {"frequency_cm-1": 251, "symmetry": "Au", "allowed_in": "infrared", "gruneisen_parameter": 0.3, "slope_cm-1_per_GPa": 2.4, "kinetic_energy_and_motion": "O 87%"}, {"frequency_cm-1": 259, "symmetry": "Bg", "allowed_in": "Raman", "gruneisen_parameter": 0.22, "slope_cm-1_per_GPa": 1.9, "kinetic_energy_and_motion": "O 79%, V 21%"}, {"frequency_cm-1": 264, "symmetry": "Ag", "allowed_in": "Raman", "gruneisen_parameter": 0.56, "slope_cm-1_per_GPa": 4.7, "kinetic_energy_and_motion": "O 84%, V 16%"}, {"frequency_cm-1": 267, "symmetry": "Bu", "allowed_in": "infrared", "gruneisen_parameter": 0.62, "slope_cm-1_per_GPa": 5.3, "kinetic_energy_and_motion": "O 71%, V 21%"}, {"frequency_cm-1": 275, "symmetry": "Ag", "allowed_in": "Raman", "gruneisen_parameter": 0.73, "slope_cm-1_per_GPa": 6.4, "kinetic_energy_and_motion": "O 84%, V 16%"}, {"frequency_cm-1": 285, "symmetry": "Bg", "allowed_in": "Raman", "gruneisen_parameter": 0.55, "slope_cm-1_per_GPa": 5.0, "kinetic_energy_and_motion": "O 62%, V 38%"}, {"frequency_cm-1": 296, "symmetry": "Bg", "allowed_in": "Raman", "gruneisen_parameter": -0.16, "slope_cm-1_per_GPa": -1.5, "kinetic_energy_and_motion": "O 86%"}, {"frequency_cm-1": 303, "symmetry": "Au", "allowed_in": "infrared", "gruneisen_parameter": 0.28, "slope_cm-1_per_GPa": 2.7, "kinetic_energy_and_motion": "O 82%"}, {"frequency_cm-1": 308, "symmetry": "Bu", "allowed_in": "infrared", "gruneisen_parameter": 0.26, "slope_cm-1_per_GPa": 2.5, "kinetic_energy_and_motion": "O 88%"}, {"frequency_cm-1": 317, "symmetry": "Bg", "allowed_in": "Raman", "gruneisen_parameter": 0.91, "slope_cm-1_per_GPa": 9.3, "kinetic_energy_and_motion": "O 75%, V 25%"}, {"frequency_cm-1": 318, "symmetry": "Au", "allowed_in": "infrared", "gruneisen_parameter": 0.08, "slope_cm-1_per_GPa": 0.8, "kinetic_energy_and_motion": "O 91%"}, {"frequency_cm-1": 325, "symmetry": "Ag", "allowed_in": "Raman", "gruneisen_parameter": 0.76, "slope_cm-1_per_GPa": 7.9, "kinetic_energy_and_motion": "O 98%"}, {"frequency_cm-1": 328, "symmetry": "Bu", "allowed_in": "infrared", "gruneisen_parameter": -0.34, "slope_cm-1_per_GPa": -3.5, "kinetic_energy_and_motion": "O 84%"}, {"frequency_cm-1": 335, "symmetry": "Au", "allowed_in": "infrared", "gruneisen_parameter": 0.13, "slope_cm-1_per_GPa": 1.4, "kinetic_energy_and_motion": "O 85%"}, {"frequency_cm-1": 346, "symmetry": "Au", "allowed_in": "infrared", "gruneisen_parameter": 0.9, "slope_cm-1_per_GPa": 9.9, "kinetic_energy_and_motion": "O 83%"}, {"frequency_cm-1": 351, "symmetry": "Ag", "allowed_in": "Raman", "gruneisen_parameter": 0.31, "slope_cm-1_per_GPa": 3.5, "kinetic_energy_and_motion": "O 82%, V 18%"}, {"frequency_cm-1": 352, "symmetry": "Bu", "allowed_in": "infrared", "gruneisen_parameter": 0.68, "slope_cm-1_per_GPa": 7.6, "kinetic_energy_and_motion": "O 72%, V 21%"}, {"frequency_cm-1": 368, "symmetry": "Au", "allowed_in": "infrared", "gruneisen_parameter": 0.62, "slope_cm-1_per_GPa": 7.3, "kinetic_energy_and_motion": "O 75%, V 19%"}, {"frequency_cm-1": 369, "symmetry": "Ag", "allowed_in": "Raman", "gruneisen_parameter": 0.7, "slope_cm-1_per_GPa": 8.3, "kinetic_energy_and_motion": "O 90%"}, {"frequency_cm-1": 381, "symmetry": "Bu", "allowed_in": "infrared", "gruneisen_parameter": 1.13, "slope_cm-1_per_GPa": 13.8, "kinetic_energy_and_motion": "O 65%, V 25%"}, {"frequency_cm-1": 406, "symmetry": "Bg", "allowed_in": "Raman", "gruneisen_parameter": 0.87, "slope_cm-1_per_GPa": 11.2, "kinetic_energy_and_motion": "O 79%, V 21%"}, {"frequency_cm-1": 406, "symmetry": "Au", "allowed_in": "infrared", "gruneisen_parameter": 0.75, "slope_cm-1_per_GPa": 9.7, "kinetic_energy_and_motion": "O 81%"}, {"frequency_cm-1": 410, "symmetry": "Bu", "allowed_in": "infrared", "gruneisen_parameter": 0.68, "slope_cm-1_per_GPa": 8.9, "kinetic_energy_and_motion": "O 82%"}, {"frequency_cm-1": 471, "symmetry": "Ag", "allowed_in": "Raman", "gruneisen_parameter": 0.16, "slope_cm-1_per_GPa": 2.4, "kinetic_energy_and_motion": "V 55%, O 45%"}, {"frequency_cm-1": 475, "symmetry": "Bg", "allowed_in": "Raman", "gruneisen_parameter": 0.09, "slope_cm-1_per_GPa": 1.4, "kinetic_energy_and_motion": "V 63%, O 37%"}, {"frequency_cm-1": 493, "symmetry": "Au", "allowed_in": "infrared", "gruneisen_parameter": 0.42, "slope_cm-1_per_GPa": 6.7, "kinetic_energy_and_motion": "V 56%, O 42%"}, {"frequency_cm-1": 518, "symmetry": "Ag", "allowed_in": "Raman", "gruneisen_parameter": 0.38, "slope_cm-1_per_GPa": 6.2, "kinetic_energy_and_motion": "V 75%, O 25%"}, {"frequency_cm-1": 550, "symmetry": "Bu", "allowed_in": "infrared", "gruneisen_parameter": 0.43, "slope_cm-1_per_GPa": 7.7, "kinetic_energy_and_motion": "V 66%, O 33%"}, {"frequency_cm-1": 571, "symmetry": "Bg", "allowed_in": "Raman", "gruneisen_parameter": 0.43, "slope_cm-1_per_GPa": 7.9, "kinetic_energy_and_motion": "V 74%, O 26%"}, {"frequency_cm-1": 680, "symmetry": "Bu", "allowed_in": "infrared", "gruneisen_parameter": 0.52, "slope_cm-1_per_GPa": 11.4, "kinetic_energy_and_motion": "O 82%, V 18%; stretches V–O"}, {"frequency_cm-1": 759, "symmetry": "Bg", "allowed_in": "Raman", "gruneisen_parameter": 0.42, "slope_cm-1_per_GPa": 10.1, "kinetic_energy_and_motion": "O 75%, V 25%; stretches V–O"}, {"frequency_cm-1": 786, "symmetry": "Au", "allowed_in": "infrared", "gruneisen_parameter": 0.24, "slope_cm-1_per_GPa": 6.1, "kinetic_energy_and_motion": "O 76%, V 23%; stretches V–O"}, {"frequency_cm-1": 807, "symmetry": "Ag", "allowed_in": "Raman", "gruneisen_parameter": 0.23, "slope_cm-1_per_GPa": 5.9, "kinetic_energy_and_motion": "O 70%, V 30%; stretches V–O"}, {"frequency_cm-1": 848, "symmetry": "Bu", "allowed_in": "infrared", "gruneisen_parameter": 0.22, "slope_cm-1_per_GPa": 5.9, "kinetic_energy_and_motion": "O 73%, V 27%; stretches V–O"}, {"frequency_cm-1": 867, "symmetry": "Au", "allowed_in": "infrared", "gruneisen_parameter": 0.14, "slope_cm-1_per_GPa": 3.9, "kinetic_energy_and_motion": "O 73%, V 27%; stretches V–O"}, {"frequency_cm-1": 871, "symmetry": "Bg", "allowed_in": "Raman", "gruneisen_parameter": 0.17, "slope_cm-1_per_GPa": 4.7, "kinetic_energy_and_motion": "O 65%, V 35%; stretches V–O"}, {"frequency_cm-1": 873, "symmetry": "Ag", "allowed_in": "Raman", "gruneisen_parameter": 0.19, "slope_cm-1_per_GPa": 5.3, "kinetic_energy_and_motion": "O 64%, V 36%; stretches V–O"}, {"frequency_cm-1": 909, "symmetry": "Bu", "allowed_in": "infrared", "gruneisen_parameter": 0.12, "slope_cm-1_per_GPa": 3.3, "kinetic_energy_and_motion": "O 69%, V 31%; stretches V–O"}, {"frequency_cm-1": 920, "symmetry": "Au", "allowed_in": "infrared", "gruneisen_parameter": 0.2, "slope_cm-1_per_GPa": 5.7, "kinetic_energy_and_motion": "O 68%, V 32%; stretches V–O"}, {"frequency_cm-1": 922, "symmetry": "Bu", "allowed_in": "infrared", "gruneisen_parameter": 0.09, "slope_cm-1_per_GPa": 2.6, "kinetic_energy_and_motion": "O 69%, V 31%; stretches V–O"}, {"frequency_cm-1": 976, "symmetry": "Bg", "allowed_in": "Raman", "gruneisen_parameter": 0.1, "slope_cm-1_per_GPa": 3.2, "kinetic_energy_and_motion": "O 85%; stretches V–O"}, {"frequency_cm-1": 982, "symmetry": "Ag", "allowed_in": "Raman", "gruneisen_parameter": 0.2, "slope_cm-1_per_GPa": 6.1, "kinetic_energy_and_motion": "O 96%; stretches V–O"}, {"frequency_cm-1": 987, "symmetry": "Au", "allowed_in": "infrared", "gruneisen_parameter": 0.14, "slope_cm-1_per_GPa": 4.3, "kinetic_energy_and_motion": "O 95%; stretches V–O"}, {"frequency_cm-1": 995, "symmetry": "Bu", "allowed_in": "infrared", "gruneisen_parameter": 0.11, "slope_cm-1_per_GPa": 3.6, "kinetic_energy_and_motion": "O 95%; stretches V–O"}, {"frequency_cm-1": 1004, "symmetry": "Au", "allowed_in": "infrared", "gruneisen_parameter": 0.12, "slope_cm-1_per_GPa": 3.7, "kinetic_energy_and_motion": "O 91%; stretches V–O"}, {"frequency_cm-1": 1007, "symmetry": "Ag", "allowed_in": "Raman", "gruneisen_parameter": 0.07, "slope_cm-1_per_GPa": 2.4, "kinetic_energy_and_motion": "O 84%, V 16%; stretches V–O"}, {"frequency_cm-1": 1034, "symmetry": "Bg", "allowed_in": "Raman", "gruneisen_parameter": 0.11, "slope_cm-1_per_GPa": 3.6, "kinetic_energy_and_motion": "O 74%, V 26%; stretches V–O"}], "bulk_modulus_GPa": 31, "percent_change_of_axes_for_1_percent_of_volume": {"a": 0.44, "b": 0.13, "c": 0.47}}, "structure": {"cell": {"a": 14.443, "b": 7.193, "c": 10.341, "beta": 125.92}, "sites": [["In", "4c", 0.25, 0.25, 0], ["V", "4e", 0, 0.4651, 0.25], ["V", "8f", 0.1159, 0.1016, 0.1773], ["O", "4a", 0, 0, 0], ["O", "8f", 0.0692, 0.3217, 0.193], ["O", "8f", 0.0967, 0.4039, 0.9025], ["O", "8f", 0.1534, 0.0296, 0.8324], ["O", "8f", 0.2252, 0.1266, 0.1666]], "relaxed_in": "r²SCAN", "starting_structure": "a calculated one from the Alexandria database"}, "ground_state": {"method": "r²SCAN", "program": "dft", "energy_above_hull_meV_per_atom": 2, "magnetic_order": "none"}, "notes_on_the_results": {"notes": ["Its harmonic spectrum, by frozen waves, leaves it unsettled whether any mode is imaginary. The lowest came out at 6i cm⁻¹ at q = (0, 2/3, 0)."]}, "run_times": {"this_property": ["r²SCAN relaxation in a fixed cell, 7 runs (26 atoms, 96 k-points): from 22 s (4 steps) to 1.7 min (5 steps) on 16 vCPUs, summing to 4.6 min.", "r²SCAN DFPT Γ-point phonons with their ground state, 3 runs (26 atoms, 24 k-points): 37 to 67 s each on 16 vCPUs (AMD EPYC), summing to 2.5 min.", "Together these used 1.9 vCPU-hours."]}}